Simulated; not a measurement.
{"formula": "Tl3Dy3HfS8", "space_group": "R-3m", "property": "effective masses", "method": {"name": "r²SCAN+rVV10 without spin–orbit coupling or phonons, as the bare bands' conductivity masses, averaged over each edge's carriers at 300 K", "program": "Our DFT code and BoltzTraP2 26.3.1", "known_error": "We have no test with 4f electrons in the core, and in our tests against HSE06 with spin–orbit coupling, r²SCAN's mean masses were 8% off for the electrons of 12 semiconductors and 13% off for the holes of nine, which were mostly too light."}, "notes": ["A carrier's mass is the harmonic mean over directions.", "The distance to the next band is the least at one k-point, among the states within 0.1 eV of the edge.", "Spin–orbit coupling on its heavy atoms can change the masses markedly.", "Real 4f levels, which are left out, can lie within the gap, and then take the place of a band edge.", "Coordinates of k are in the reciprocal axes of the conventional cell.", "The remaining notes are on the crystal's structure and ground state.", "Dy is calculated as trivalent, with its 4f electrons held in the core, so their moment and levels are left out. Its PAW file is pslibrary's, regenerated with an added f projector that was set by agreement with VASP.", "The gap in r²SCAN+rVV10 is typically 20 to 30% too narrow, by our tests.", "The ground state's values with spin–orbit coupling are our DFT code's without it, plus the changes that VASP finds in r²SCAN, since our DFT code can't add it with our PAW files that hold 4f electrons in the core."], "structure": {"cell": {"a": 7.809, "c": 22.543}, "sites": [["Tl", "9d", 0.5, 0, 0.5], ["Dy", "9e", 0.5, 0, 0], ["Hf", "3a", 0, 0, 0], ["S", "6c", 0, 0, 0.2667], ["S", "18h", 0.1575, 0.8425, 0.0643]], "relaxed_in": "r²SCAN+rVV10", "starting_structure": "a calculated one from the Alexandria database"}, "values": {"electron_mass_mₑ": 0.61, "electron_masses_by_direction_mₑ": {"in the ab plane": 0.43, "along c": 3.4}, "electron_density_of_states_mass_mₑ": 0.81, "effective_density_of_conduction_states_at_300_K_per_cm3": 1.8e+19, "conduction_bottom_at": "zone-boundary point k = (0, 0, 1.5)", "distance_to_the_next_conduction_band_eV": 0.38, "hole_mass_mₑ": 0.4, "hole_masses_by_direction_mₑ": {"in the ab plane": 0.8, "along c": 0.2}, "hole_density_of_states_mass_mₑ": 0.49, "effective_density_of_valence_states_at_300_K_per_cm3": 8.6e+18, "valence_top_at": "zone-boundary point k = (0, 0, 1.5)", "distance_to_the_next_valence_band_eV": 0.65}, "ground_state": {"method": "r²SCAN+rVV10", "program": "our DFT code", "energy_above_hull_meV_per_atom": 9, "magnetic_order_without_4f_moments": "none"}, "run_times": {"this_property": ["Our DFT code, r²SCAN+rVV10 single point with band energies, 6 runs (15 atoms, 25 k-points): from 7 s (bands at 24 k-points) to 47 s (bands at 320 k-points) on 16 vCPUs (Intel Xeon), summing to 2.4 min.", "BoltzTraP2, band interpolation and Boltzmann transport (15 atoms, 4 bands, 225 irreducible k-points): 13 s on 4 vCPUs (Intel Xeon).", "Together these used 39 vCPU-minutes."]}}